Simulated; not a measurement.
{"formula": "Rb2LiMnBr5", "space_group": "Cmc2_1", "property": "electric field gradients and quadrupole couplings", "method": {"name": "r²SCAN+U+rVV10 (U = 1.7 eV on Mn)", "program": "dft", "known_error": "In our tests on 74 crystals, none a known magnet or with a U, 83 quadrupole couplings lay typically 10% from the measured ones, but small ones can be far off, and in four salts with nearly degenerate d orbitals Fe's Mössbauer splittings were mostly 1.6 to 3 times too large."}, "notes": ["The gradients are for atoms at rest. Vzz is the tensor's principal value of largest size. A coupling is the size of eQVzz/h, for the isotope's tabulated quadrupole moment Q (Stone, IAEA, INDC(NDS)-0833, 2021). A site's number counts its element's sites in the structure's order.", "The gradients are those of the magnetic state, whose order, uneven filling of the orbitals or slight distortion can give a site a gradient or an asymmetry that the structure's symmetry forbids. Where it makes a site's atoms differ, the largest is given. An NQR line leaves out the hyperfine field of that order, which would split it.", "The remaining notes are on the crystal's structure and ground state.", "In our tests on five chlorides and bromides, the gap in r²SCAN with a U was up to 1.5 eV too narrow.", "r²SCAN+U+rVV10 can choose the wrong magnetic order, or give one to a crystal that really has none."], "caution": "Some of these results are doubtful; see the notes after them.", "structure": {"cell": {"a": 4.221, "b": 19.412, "c": 13.55}, "sites": [["Rb", "4a", 0, 0.1103, 0], ["Rb", "4a", 0, 0.1303, 0.3795], ["Li", "4a", 0, 0.4342, 0.2421], ["Mn", "4a", 0, 0.2085, 0.6671], ["Br", "4a", 0, 0.0709, 0.6419], ["Br", "4a", 0, 0.284, 0.0357], ["Br", "4a", 0, 0.3069, 0.3048], ["Br", "4a", 0, 0.3416, 0.6864], ["Br", "4a", 0, 0.4994, 0.3944]], "relaxed_in": "r²SCAN+U+rVV10 (U = 1.7 eV on Mn)", "starting_structure": "a calculated one from the Alexandria database"}, "values": {"sites": {"Rb1": {"Vzz_1e21_V_per_m2": -4.79, "asymmetry": 0.4, "isotope": "87Rb", "quadrupole_coupling_size_MHz": 15.5, "highest_NQR_line_MHz": 7.94}, "Rb2": {"Vzz_1e21_V_per_m2": -1.27, "asymmetry": 0.37, "isotope": "87Rb", "quadrupole_coupling_size_MHz": 4.09, "highest_NQR_line_MHz": 2.09}, "Li": {"Vzz_1e21_V_per_m2": 0.095, "asymmetry": 0.75, "isotope": "7Li", "quadrupole_coupling_size_MHz": 0.092, "highest_NQR_line_MHz": 0.05}, "Mn": {"Vzz_1e21_V_per_m2": -3.55, "asymmetry": 0.57, "isotope": "55Mn", "quadrupole_coupling_size_MHz": 28.3, "highest_NQR_line_MHz": 8.03}, "Br1": {"Vzz_1e21_V_per_m2": 10.7, "asymmetry": 0.42, "Vzz_axis": "towards a neighbouring Mn", "isotope": "79Br", "quadrupole_coupling_size_MHz": 80.1, "highest_NQR_line_MHz": 41.2}, "Br2": {"Vzz_1e21_V_per_m2": -13.7, "asymmetry": 0.81, "Vzz_axis": "along b", "isotope": "79Br", "quadrupole_coupling_size_MHz": 102, "highest_NQR_line_MHz": 56.5}, "Br3": {"Vzz_1e21_V_per_m2": 8.45, "asymmetry": 0.94, "Vzz_axis": "along a", "isotope": "79Br", "quadrupole_coupling_size_MHz": 63.1, "highest_NQR_line_MHz": 35.9}, "Br4": {"Vzz_1e21_V_per_m2": 14.2, "asymmetry": 0.36, "Vzz_axis": "along b (towards a neighbouring Mn)", "isotope": "79Br", "quadrupole_coupling_size_MHz": 106, "highest_NQR_line_MHz": 54.3}, "Br5": {"Vzz_1e21_V_per_m2": -3.7, "asymmetry": 0.93, "Vzz_axis": "along a", "isotope": "79Br", "quadrupole_coupling_size_MHz": 27.6, "highest_NQR_line_MHz": 15.7}}}, "ground_state": {"method": "r²SCAN+U+rVV10", "program": "dft", "energy_above_hull_meV_per_atom": 21, "magnetic_order": "antiferromagnetic"}, "notes_on_the_results": {"notes": ["By Löwdin's projections, Br1's p orbital along the axis of Vzz holds 1.85 electrons, and the two across it 1.92 each on average; Br2's p orbital along the axis of Vzz holds 1.95 electrons, and the two across it 1.87 each on average; Br4's p orbital along the axis of Vzz holds 1.83 electrons, and the two across it 1.94 each on average. These counts move charge from anions to cations, so they compare only between sites with like neighbours, and to about 0.03 electron. In our tests an imbalance of under 0.2 electron followed the gradient poorly.", "Where the asymmetry is near 1, Vzz's sign and axis say little."]}, "run_times": {"this_property": ["r²SCAN+U+rVV10 single point with electric field gradients (36 atoms, 40 k-points, spin-polarised): 1.9 min on 16 vCPUs (Intel Xeon).", "r²SCAN+U+rVV10 single point (36 atoms, 40 k-points, spin-polarised): 2.6 min on 16 vCPUs (Intel Xeon).", "Together these used 71 vCPU-minutes."]}}